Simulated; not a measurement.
{"formula": "Ti2NiAl", "space_group": "P4/mmm", "property": "electric field gradients and quadrupole couplings", "method": {"name": "r²SCAN", "program": "our DFT code", "known_error": "In our tests on 74 crystals, none a known magnet or with a U, 83 quadrupole couplings lay typically 10% from the measured ones, but small ones can be far off, and in four salts with nearly degenerate d orbitals Fe's Mössbauer splittings were mostly 1.6 to 3 times too large."}, "notes": ["The gradients are for atoms at rest. Vzz is the tensor's principal value of largest size. A coupling is the size of eQVzz/h, for the isotope's tabulated quadrupole moment Q (Stone, IAEA, INDC(NDS)-0833, 2021).", "The gradient at Ni is less sure than the known error says. In our repeats of gradients over 0.3 × 10²¹ V/m² that passed our other checks, our DFT code's and VASP's sizes differed by over a quarter at 17 of 48 sites of Ni and 12 of 44 of Ir, against 4% of all others.", "The remaining notes are on the crystal's structure and ground state.", "r²SCAN can give a metal moments that are too large, or that the real one lacks, and can choose the wrong order."], "caution": "Some of these results are doubtful; see the notes after them.", "values": {"sites": {"Ti": {"Vzz_1e21_V_per_m2": 0.76, "asymmetry": 0.0, "isotope": "49Ti", "quadrupole_coupling_size_MHz": 4.56, "highest_NQR_line_MHz": 0.976}, "Ni": {"Vzz_1e21_V_per_m2": -3.99, "asymmetry": 0.0, "isotope": "61Ni", "quadrupole_coupling_size_MHz": 15.6, "highest_NQR_line_MHz": 7.82}, "Al": {"Vzz_1e21_V_per_m2": -2.24, "asymmetry": 0.0, "Vzz_axis": "along c", "isotope": "27Al", "quadrupole_coupling_size_MHz": 7.95, "highest_NQR_line_MHz": 2.39}}}, "structure": {"cell": {"a": 2.765, "c": 7.705}, "sites": [["Ti", "2g", 0, 0, 0.2255], ["Ni", "1c", 0.5, 0.5, 0], ["Al", "1d", 0.5, 0.5, 0.5]], "relaxed_in": "r²SCAN", "starting_structure": "a calculated one from the Alexandria database"}, "ground_state": {"method": "r²SCAN", "program": "our DFT code", "energy_above_hull_meV_per_atom": 86, "magnetic_order": "ferrimagnetic", "kind_of_order_is_decided_in_this_method": false}, "notes_on_the_results": {"notes": ["By Löwdin's projections, Al's p orbital along the axis of Vzz holds 1.03 electrons, and the two across it 0.78 each on average. These counts move charge from anions to cations, so they compare only between sites with like neighbours, and to about 0.03 electron. In our tests such counts followed large changes of a gradient, but not always those of about 10%.", "At Ti and Ni, a coarser mesh of k-points may change the gradient by up to a quarter, or by 0.04 × 10²¹ V/m² where it is small.", "The gradients are those of the magnetic state, whose order, uneven filling of the orbitals or slight distortion can give a site a gradient or an asymmetry that the structure's symmetry forbids. Where it makes a site's atoms differ, the largest is given. Vzz runs from +0.47 to +0.76 at Ti. An NQR line leaves out the hyperfine field of that order, which would split it.", "The remaining notes are on the crystal's structure and ground state.", "Another structure of this formula, one from Alexandria in space group I4/mmm, lies 62 meV per atom below the crystal.", "The magnetic order is undecided, since most of the net moment is that of Ni spins, alone or in chains or layers, on which the other spins' couplings largely cancel, and no order was obtained that differs only in that these alternate."]}, "run_times": {"this_property": ["Our DFT code, r²SCAN single point with electric field gradients, 2 runs (4 atoms, spin-polarised): 74 s (6,776 k-points) and 5.5 min (16,820 k-points) on 16 vCPUs (Intel Xeon).", "Our DFT code, r²SCAN single point (4 atoms, 3,468 k-points, spin-polarised): 4.8 min on 4 vCPUs (Intel Xeon).", "Together these used 2.1 vCPU-hours."]}}